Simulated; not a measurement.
{"formula": "Li2Ca3N6", "space_group": "Pmma", "property": "surface energy and work function", "of": {"face": "(1 3 1)", "terminations": ["half a plane of Li, with 2 Ca at 0.23 Å beneath it as cut", "half a plane of Li, with 2 Ca at 0.22 Å beneath it as cut"]}, "method": {"name": "r²SCAN on a slab", "program": "dft", "known_error": "In our r²SCAN tests on four faces of Fe and Ni, work functions were 0.25 to 1.0 eV too low, and Fe's mean surface energy matched measurement; other magnets' are untested."}, "notes": ["The slab was started in the crystal's magnetic order, and no other was tried at the face.", "The surface stress is rough: in our test on one face of a metal, it went from 0.8 to 1.9 N/m with the mesh and the thickness.", "The cut leaves half of one plane on each side, and a face that ends in a whole plane can have very different values.", "The cut breaks 22.7 Ca–N (2.39 to 2.55 Å) and 11.4 Li–N (2.23 to 2.26 Å) bonds per nm², for the two new faces together.", "The slab's two sides differ, so its energy and stress are their means, and any pair of numbers is in the order of the terminations.", "The slab is bare and stoichiometric. A learned potential (PET-OMat) chose its cut and starting positions, from which r²SCAN relaxed it, with its middle held. A reconstruction may have been missed, and no other thickness was tried."], "caution": "Some of these results are doubtful; see the notes after them.", "values": {"mean_surface_energy_J_per_m2": 0.92, "work_function_eV": [2.33, 2.34], "mean_tensile_surface_stress_averaged_over_directions_N_per_m": 0.3, "outer_atoms_move_out_from_slab_middle_A": [{"Li": -0.26}, {"Li": -0.26}]}, "structure": {"cell": {"a": 4.778, "b": 14.042, "c": 8.1}, "sites": [["Li", "4g", 0, 0.167, 0], ["Li", "4h", 0, 0.3326, 0.5], ["Ca", "2e", 0.25, 0, 0.1801], ["Ca", "2f", 0.25, 0.5, 0.6811], ["Ca", "4k", 0.25, 0.1615, 0.6615], ["Ca", "4k", 0.25, 0.3407, 0.1583], ["N", "4k", 0.25, 0.0463, 0.8928], ["N", "4k", 0.25, 0.1738, 0.2328], ["N", "4k", 0.25, 0.2188, 0.3726], ["N", "4k", 0.25, 0.2805, 0.8738], ["N", "4k", 0.25, 0.3276, 0.7339], ["N", "4k", 0.25, 0.4539, 0.3926]], "relaxed_in": "r²SCAN", "starting_structure": "a measured one from the Crystallography Open Database", "slab": {"atoms": 176, "thickness_A": 12.4, "surface_cell": {"a": 9.4, "b": 18.82, "gamma": 96.5}}}, "ground_state": {"method": "r²SCAN", "program": "dft", "energy_above_hull_meV_per_atom": 74, "magnetic_order": "ferrimagnetic", "kind_of_order_is_decided_in_this_method": false}, "notes_on_the_results": {"notes": ["Relaxed in a learned potential, the crystal itself gains a little by distorting, which may have lowered this surface energy by up to 0.07 J/m².", "Another cut of this face gives 0.92 J/m², as the mean of its two sides.", "Another cut of this face, which the learned potential puts about as low or lower, wasn't calculated to the end or failed a check.", "The remaining notes are on the crystal's structure and ground state.", "The crystal's structure is within 0.1 Å of space group P6_3/mcm.", "The magnetic order is undecided, since the lowest states are too close to rank with confidence. DFT often gives a metal weak moments that the real one lacks, so this one's may not be real.", "In its magnetic order, a distortion shifts atoms by up to 0.02 Å, which is averaged out in the structure that is given."]}, "run_times": {"this_property": ["The learned potential PET-OMat, first guess at the structure, which DFT may not use (44 atoms): 17 s on 4 vCPUs (AMD EPYC).", "The learned potential PET-OMat, screening and relaxations of candidate slabs, 6 runs: from 15 s (at most 96 atoms) to 28 min (at most 200 atoms, 6 faces) on 16 vCPUs, summing to 64 min.", "r²SCAN relaxation in a fixed cell, 3 runs (176 atoms, 8 k-points, spin-polarised, cell with vacuum): from 15 min (7 steps) to 46 min (16 steps) on 16 vCPUs (AMD EPYC), summing to 1.7 h.", "r²SCAN relaxation in a fixed cell, 2 runs (176 atoms, 10 k-points, spin-polarised, cell with vacuum): 16 min (9 steps) and 26 min (13 steps) on 32 vCPUs (AMD EPYC).", "r²SCAN single point, 4 runs (176 atoms, spin-polarised, cell with vacuum): from 9.4 min (18 k-points) to 29 min (21 k-points) on 32 vCPUs (AMD EPYC), summing to 71 min.", "r²SCAN single point, 3 runs (spin-polarised): from 5.5 min (44 atoms, 378 k-points) to 23 min (176 atoms, 18 k-points, cell with vacuum) on 16 vCPUs (AMD EPYC), summing to 41 min.", "Together these used 116 vCPU-hours.", "These runs were for 5 cuts of its faces together."]}}